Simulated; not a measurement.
{"formula": "YbMgNiH4", "space_group": "P2_13", "property": "Bader charges", "method": {"name": "r²SCAN, with Bader's analysis of the density", "program": "our DFT code", "known_error": "In our tests on over 100 crystals, our DFT code's and VASP's mean charges of an element differed by 0.01 e in the median, and by about 0.3 e at most, in perchlorates, where our DFT code's match a calculation with all the electrons."}, "notes": ["Sites are numbered by element in the order of the structure's list, and are given only where an element's atoms differ by 0.05 e or more.", "A Bader charge is not an oxidation state: in a salt it's usually smaller, and in an alloy it also counts how the atoms share the space.", "Our own script averages the atoms' charges, and gives any maximum of the density on a bond between two like atoms of a non-metal or metalloid to those atoms.", "The values leave out spin–orbit coupling.", "The remaining notes are on the crystal's structure and ground state.", "r²SCAN binds trivalent Yb too weakly, by about 0.6 eV for each Yb atom beyond its usual error, and divalent YbCl₂ by 0.4, in our tests against measurement.", "r²SCAN puts ytterbium's filled 4f states too high, so the real gap may be much wider than r²SCAN's.", "With spin–orbit coupling a gap in r²SCAN is usually too narrow, so it needn't be nearer the real one than the gap without."], "structure": {"cell": {"a": 6.608}, "sites": [["Yb", "4a", 0.3501, 0.3501, 0.3501], ["Mg", "4a", 0.6585, 0.6585, 0.6585], ["Ni", "4a", 0.0444, 0.0444, 0.0444], ["H", "4a", 0.9069, 0.9069, 0.9069], ["H", "12b", 0.0604, 0.5584, 0.2408]], "relaxed_in": "r²SCAN", "starting_structure": "a calculated one from the Materials Project"}, "values": {"mean_charges_e": {"Yb": 1.48, "Mg": 1.62, "Ni": -0.57, "H": -0.63}, "charges_of_unlike_sites_e": {"H1": -0.56, "H2": -0.66}, "mean_basin_volumes_Å3": {"Yb": 16.8, "Mg": 5.7, "Ni": 17.0, "H": 8.2}}, "ground_state": {"method": "r²SCAN", "program": "our DFT code", "energy_above_hull_meV_per_atom": 24, "magnetic_order": "none"}, "run_times": {"this_property": ["Our DFT code, r²SCAN single point with Bader charges (28 atoms, 128 k-points): 39 s on 4 vCPUs (AMD EPYC)."]}}